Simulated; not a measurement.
{"formula": "C24H23NO5S", "space_group": "P1", "property": "band gap", "method": {"name": "HSE06, without phonons or spin–orbit coupling, but for the values that name the coupling", "program": "dft", "known_error": ""}, "notes": ["Coordinates of k are in the reciprocal axes of the conventional cell."], "values": {"band_gap_eV": 2.99, "gap_type": "direct", "valence_top_at": "zone-boundary point k = (0.5, −0.5, 0)", "conduction_bottom_at": "zone-boundary point k = (0.5, −0.5, 0)", "least_direct_gap_eV": 2.99, "band_gap_with_spin_orbit_eV": 2.99}, "structure": {"cell": {"a": 7.838, "b": 8.188, "c": 8.565, "alpha": 77.38, "beta": 76.33, "gamma": 88.5}, "sites": [["C", "1a", 0, 0, 0], ["C", "1a", 0.0033, 0.0668, 0.273], ["C", "1a", 0.154, 0.9529, 0.3116], ["C", "1a", 0.2309, 0.0008, 0.4436], ["C", "1a", 0.3663, 0.2648, 0.7857], ["C", "1a", 0.4125, 0.9085, 0.6269], ["C", "1a", 0.4251, 0.4783, 0.1306], ["C", "1a", 0.4375, 0.3811, 0.0059], ["C", "1a", 0.4964, 0.179, 0.8494], ["C", "1a", 0.5112, 0.499, 0.385], ["C", "1a", 0.5375, 0.2455, 0.9749], ["C", "1a", 0.561, 0.4703, 0.2254], ["C", "1a", 0.636, 0.5105, 0.4726], ["C", "1a", 0.6635, 0.8618, 0.1194], ["C", "1a", 0.7393, 0.4558, 0.155], ["C", "1a", 0.743, 0.9319, 0.2189], ["C", "1a", 0.7551, 0.8559, 0.9602], ["C", "1a", 0.8142, 0.4977, 0.4021], ["C", "1a", 0.864, 0.4724, 0.2418], ["C", "1a", 0.9061, 0.4246, 0.6742], ["C", "1a", 0.9125, 0.0022, 0.1616], ["C", "1a", 0.9239, 0.928, 0.8995], ["C", "1a", 0.953, 0.5165, 0.4942], ["C", "1a", 0.9851, 0.7034, 0.4792], ["H", "1a", 0.0742, 0.4667, 0.4309], ["H", "1a", 0.0609, 0.1919, 0.2158], ["H", "1a", 0.1317, 0.0546, 0.952], ["H", "1a", 0.1822, 0.7031, 0.2767], ["H", "1a", 0.2622, 0.9735, 0.2009], ["H", "1a", 0.3113, 0.241, 0.6877], ["H", "1a", 0.3174, 0.9187, 0.7399], ["H", "1a", 0.3734, 0.5133, 0.4389], ["H", "1a", 0.4951, 0.8021, 0.6514], ["H", "1a", 0.4917, 0.0239, 0.577], ["H", "1a", 0.5598, 0.0717, 0.8088], ["H", "1a", 0.5317, 0.8076, 0.1651], ["H", "1a", 0.6344, 0.194, 0.0421], ["H", "1a", 0.5946, 0.531, 0.5966], ["H", "1a", 0.6725, 0.9304, 0.3445], ["H", "1a", 0.7592, 0.7746, 0.7644], ["H", "1a", 0.7813, 0.4412, 0.0291], ["H", "1a", 0.7867, 0.472, 0.7422], ["H", "1a", 0.8871, 0.2909, 0.6841], ["H", "1a", 0.9103, 0.0756, 0.3875], ["H", "1a", 1.0025, 0.4693, 0.1837], ["H", "1a", 0.9935, 0.927, 0.7742], ["H", "1a", 1.0113, 0.4416, 0.7335], ["O", "1a", 0.2172, 0.136, 0.4803], ["O", "1a", 0.297, 0.5689, 0.1562], ["O", "1a", 0.3239, 0.8756, 0.5078], ["O", "1a", 0.6755, 0.7811, 0.8685], ["O", "1a", 0.9003, 0.7832, 0.578], ["N", "1a", 0.1099, 0.7759, 0.3492], ["S", "1a", 0.2916, 0.4251, 0.8793]], "relaxed_in": "r²SCAN+rVV10", "starting_structure": "a measured one from the Crystallography Open Database"}, "ground_state": {"method": "r²SCAN+rVV10", "program": "dft", "energy_above_hull_meV_per_atom": 185, "band_gap_eV": 2.23, "magnetic_order": "none"}, "notes_on_the_results": {"notes": ["The valence bands are as high at the zone-boundary point k = (0, 0.5, 0.5), to within 0.01 eV.", "Spin–orbit coupling doesn't change the gap in r²SCAN on this structure, and so is taken not to change HSE06's.", "The remaining notes are on the crystal's structure and ground state.", "Its volume ends 7% smaller than in the measured structure from which it began. The calculation leaves out thermal and zero-point expansion."]}, "run_times": {"this_property": ["HSE06 single point with band energies (54 atoms, 18 k-points, bands at 7 k-points): 42 s on 32 vCPUs (Intel Xeon).", "r²SCAN single point, 2 runs (54 atoms): 10 s (18 k-points) and 48 s (96 k-points) on 16 vCPUs (Intel Xeon).", "r²SCAN single point with band energies, 2 runs (54 atoms, 18 k-points): 29 s (bands at 63 k-points) and 54 s (bands at 89 k-points) on 16 vCPUs (Intel Xeon).", "r²SCAN+SOC single point with band energies (54 atoms, 18 k-points, with a search for the band edges over many further k-points): 2.0 min on 16 vCPUs (Intel Xeon).", "Together these used 91 vCPU-minutes.", "Of these, the runs added for a study of the band edges with spin–orbit coupling (methods run: r²SCAN, r²SCAN+SOC) used 69 vCPU-minutes.", "A calculation may also rest on runs that weren't added for it."]}}